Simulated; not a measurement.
{"material": "amorphous Mg₀.₆Al₀.₄O₀.₈₇N₀.₂₂ on 4H-SiC", "family": "amorphous insulators on GaN and silicon carbide", "design": {"channel": "4H-SiC", "host": "Mg", "guest": "Al", "share": 0.4, "nitrogen": 0.2}, "what": "one cell of amorphous Mg₀.₆Al₀.₄O₀.₈₇N₀.₂₂", "formula": "Al26Mg39N14O57", "method": "Quenched from the melt with the learned potential PET-MAD, which also gave the vibrations, and relaxed with its cell in r²SCAN (our DFT code). The gap with vibrations is from one snapshot, so its difference from the gap at rest is noisy. A gap is at Γ. It passes over one filled level for every 20 anions, and up to as many empty ones that are spread over fewer than ten atoms. The optical permittivity is from r²SCAN in VASP.", "check_against_measurements": {"summary": "Barriers for holes were compared with 18 photoemission values from three groups, mostly of simple oxides on GaN. A change of insulator within one group's values was 0.63 eV off, against 1.03 eV for predicting no change, but among the metal oxides alone it was hardly better than predicting no change. Barriers for electrons failed the same check (1.6 eV off, no better than no change), and oxynitrides, the interface's own dipole and the other properties are unchecked.", "properties": {"barrier for holes": {"bar": "missed, with an error in a change of 0.63 eV, where 0.5 was allowed and predicting no change gives 1.03", "least_change_taken_as_resolved": "0.65 eV"}}, "failed": {"barrier for electrons": "an error in a change of 1.63 eV, against a bar of 0.50 and 1.60 for predicting no change"}}, "known_limit": "Against 12 measured cases on GaN and SiC, ten of this method's conduction edges were within about 0.8 eV, as often high as low. MgO's was about 3 eV too low, and that of an oxide of Al and Ti 1.5 eV too high. So a change in the barrier for electrons between insulators was no better than predicting none.", "caveats": ["By our own rule, a cell is partly crystallised if its cations' strongest Bragg peak is over half a perfect crystal's. Glassy ones have 0.15 to 0.4 of it, and some lie between.", "The hybrid's gaps of these glasses can miss those of real films by about 2 eV either way. Silica's is 9.9 eV against a measured 8.9 (Afanas'ev and Stesmans, 2000), and MgO's barriers on GaN are 2.3 eV for holes and 0.1 for electrons, against a measured 1.2 and 2.8 (Supardan and colleagues, 2019)."], "quench_ps": 14.1, "partly_crystallised": false, "density_g_cm3": 2.774, "optical_permittivity_zz": 3.024, "gap_ev": {"r2scan": 2.978, "hse06": 3.783, "dielectric_dependent_pbe0": 5.184, "dielectric_dependent_pbe0_with_vibrations": 5.039}, "cations": {"Al": {"anions_around": 4.077, "median_bond_angstrom": 1.803}, "Mg": {"anions_around": 4.333, "median_bond_angstrom": 2.049}}, "largest_force_left_ev_angstrom": 0.061, "structure_from_learned_potential": {"lattice_angstrom": [[11.824, 0.0, 0.0], [0.0, 11.824, 0.0], [0.0, 0.0, 11.824]], "sites_fractional": [["Mg", 0.2701, 0.4527, 0.9914], ["Mg", 0.3167, 0.252, 0.7886], ["Al", 0.6568, 0.4582, 0.2243], ["O", 0.7124, 0.4017, 0.355], ["Mg", 0.0431, 0.6115, 0.5752], ["Al", 0.6099, 0.3018, 0.406], ["Mg", 0.4442, 0.9334, 0.6056], ["O", 0.0221, 0.2383, 0.0015], ["N", 0.5178, 0.1766, 0.0965], ["O", 0.8136, 0.3014, 0.5554], ["Al", 0.253, 0.7123, 0.8725], ["O", 0.7361, 0.5521, 0.8887], ["O", 0.4189, 0.3827, 0.0189], ["O", 0.2776, 0.8858, 0.3038], ["Al", 0.4038, 0.5786, 0.3235], ["Mg", 0.0345, 0.1895, 0.6858], ["O", 0.9361, 0.381, 0.2123], ["Al", 0.182, 0.3251, 0.5638], ["Mg", 0.4644, 0.7177, 0.77], ["O", 0.1223, 0.4391, 0.3652], ["Mg", 0.1544, 0.0035, 0.2586], ["Al", 0.372, 0.9891, 0.354], ["N", 0.6953, 0.6069, 0.6251], ["Mg", 0.1949, 0.743, 0.3132], ["O", 0.8355, 0.1262, 0.1697], ["Al", 0.0432, 0.1509, 0.4498], ["Mg", 0.4225, 0.8348, 0.2093], ["Al", 0.6181, 0.0249, 0.3801], ["O", 0.1548, 0.4723, 0.5871], ["Mg", 0.4692, 0.8439, 0.9818], ["O", 0.1702, 0.0047, 0.8845], ["O", 0.044, 0.2747, 0.5326], ["O", 0.374, 0.0556, 0.7078], ["O", 0.3239, 0.1678, 0.9314], ["Mg", 0.7708, 0.7572, 0.6986], ["O", 0.5628, 0.7819, 0.1104], ["N", 0.7005, 0.7232, 0.3675], ["O", 0.3356, 0.1047, 0.2637], ["Mg", 0.5133, 0.5446, 0.5894], ["Al", 0.4136, 0.3704, 0.4625], ["O", 0.125, 0.0467, 0.1079], ["Mg", 0.1738, 0.6341, 0.1007], ["O", 0.0077, 0.8748, 0.7374], ["Mg", 0.7592, 0.4449, 0.0244], ["O", 0.0097, 0.6128, 0.7444], ["N", 0.513, 0.9739, 0.2792], ["Al", 0.6422, 0.9027, 0.8669], ["Al", 0.1953, 0.4455, 0.2316], ["O", 0.9193, 0.5262, 0.5049], ["O", 0.0727, 0.0579, 0.564], ["Mg", 0.5478, 0.7672, 0.4597], ["Al", 0.2147, 0.5354, 0.4339], ["O", 0.4787, 0.3071, 0.3415], ["O", 0.6959, 0.3966, 0.7303], ["O", 0.1421, 0.1462, 0.3455], ["Al", 0.7495, 0.8524, 0.4376], ["Mg", 0.5112, 0.1088, 0.7757], ["Al", 0.0047, 0.7462, 0.8177], ["O", 0.8349, 0.8057, 0.1263], ["Al", 0.7985, 0.1728, 0.4936], ["Mg", 0.4471, 0.4328, 0.8551], ["Al", 0.6635, 0.2697, 0.7979], ["O", 0.5542, 0.3855, 0.5277], ["Al", 0.4506, 0.239, 0.9754], ["O", 0.1174, 0.7605, 0.9127], ["N", 0.2983, 0.2699, 0.4818], ["O", 0.3822, 0.9438, 0.0805], ["Al", 0.6612, 0.5374, 0.7619], ["N", 0.7085, 0.5741, 0.1378], ["O", 0.3563, 0.8169, 0.8623], ["Mg", 0.7913, 0.0765, 0.8496], ["O", 0.8508, 0.8066, 0.5441], ["O", 0.1688, 0.6752, 0.4801], ["Al", 0.6989, 0.0072, 0.6277], ["Al", 0.8513, 0.8599, 0.9866], ["O", 0.5937, 0.7602, 0.8738], ["Mg", 0.9697, 0.0908, 0.0749], ["Al", 0.918, 0.2818, 0.8904], ["O", 0.2847, 0.3282, 0.2306], ["N", 0.7685, 0.2366, 0.9107], ["O", 0.1285, 0.7838, 0.1568], ["Mg", 0.8006, 0.6416, 0.4856], ["O", 0.5096, 0.5531, 0.7624], ["N", 0.6199, 0.9306, 0.5137], ["O", 0.9631, 0.3501, 0.7598], ["O", 0.9895, 0.9546, 0.2869], ["Mg", 0.8091, 0.6707, 0.2292], ["Mg", 0.9444, 0.3873, 0.5928], ["Mg", 0.715, 0.4273, 0.5678], ["O", 0.8657, 0.7547, 0.8756], ["O", 0.2609, 0.6538, 0.735], ["O", 0.7543, 0.9578, 0.3244], ["O", 0.2879, 0.6178, 0.9789], ["Mg", 0.1839, 0.5087, 0.7469], ["Mg", 0.6705, 0.6709, 0.9981], ["O", 0.9149, 0.422, 0.9691], ["N", 0.2595, 0.5855, 0.2707], ["Mg", 0.9795, 0.8045, 0.2189], ["Mg", 0.6904, 0.1869, 0.0659], ["Mg", 0.5901, 0.6706, 0.2333], ["Mg", 0.9688, 0.4968, 0.3346], ["O", 0.5139, 0.5085, 0.248], ["O", 0.83, 0.0485, 0.5718], ["Mg", 0.6818, 0.9, 0.1509], ["Mg", 0.2658, 0.1055, 0.5863], ["Mg", 0.448, 0.3332, 0.1806], ["O", 0.9059, 0.155, 0.3859], ["O", 0.9548, 0.1072, 0.8053], ["O", 0.5141, 0.9748, 0.8689], ["Mg", 0.3356, 0.9923, 0.8642], ["O", 0.4491, 0.7603, 0.6031], ["Mg", 0.1387, 0.8967, 0.0293], ["O", 0.955, 0.6589, 0.2963], ["Mg", 0.8997, 0.5082, 0.8285], ["Mg", 0.8153, 0.2813, 0.2569], ["O", 0.6961, 0.3383, 0.1422], ["Al", 0.8729, 0.0429, 0.2886], ["Al", 0.0332, 0.9838, 0.8386], ["Mg", 0.3032, 0.6861, 0.5801], ["N", 0.3728, 0.5265, 0.4751], ["O", 0.723, 0.9118, 0.7401], ["Mg", 0.1761, 0.1436, 0.9907], ["O", 0.195, 0.2328, 0.6846], ["N", 0.7318, 0.958, 0.978], ["Al", 0.2706, 0.222, 0.3331], ["O", 0.9726, 0.946, 0.974], ["Al", 0.4435, 0.0605, 0.1588], ["N", 0.1336, 0.4633, 0.0922], ["Al", 0.0077, 0.3806, 0.0816], ["O", 0.3521, 0.0009, 0.4944], ["N", 0.5083, 0.2693, 0.8309], ["N", 0.67, 0.1643, 0.4124], ["O", 0.283, 0.4108, 0.829], ["O", 0.6664, 0.1264, 0.7191], ["O", 0.4571, 0.718, 0.328], ["Mg", 0.9569, 0.9387, 0.5914]]}, "structure_after_r2scan": {"lattice_angstrom": [[12.124, 0.239, 0.083], [0.239, 11.68, -0.094], [0.083, -0.094, 11.662]], "sites_fractional": [["Mg", 0.2664, 0.4515, 0.9865], ["Mg", 0.3135, 0.2477, 0.7865], ["Al", 0.658, 0.4548, 0.2255], ["O", 0.7052, 0.4022, 0.3623], ["Mg", 0.0438, 0.6133, 0.5698], ["Al", 0.6044, 0.3009, 0.405], ["Mg", 0.4488, 0.9342, 0.6107], ["O", 0.0213, 0.2392, 0.0015], ["N", 0.5182, 0.1794, 0.0978], ["O", 0.8139, 0.2984, 0.5591], ["Al", 0.2573, 0.7171, 0.8716], ["O", 0.7382, 0.5508, 0.8847], ["O", 0.4137, 0.3873, 0.0199], ["O", 0.2816, 0.8881, 0.2999], ["Al", 0.4048, 0.5791, 0.3201], ["Mg", 0.0342, 0.1934, 0.6848], ["O", 0.9401, 0.3747, 0.217], ["Al", 0.1773, 0.3292, 0.562], ["Mg", 0.4695, 0.7217, 0.77], ["O", 0.1286, 0.4445, 0.3631], ["Mg", 0.1495, 0.9979, 0.262], ["Al", 0.3723, 0.9893, 0.355], ["N", 0.695, 0.601, 0.6215], ["Mg", 0.2033, 0.7473, 0.3134], ["O", 0.8364, 0.1188, 0.1712], ["Al", 0.0374, 0.154, 0.4487], ["Mg", 0.4276, 0.8362, 0.2054], ["Al", 0.6165, 0.0242, 0.384], ["O", 0.1621, 0.4798, 0.5825], ["Mg", 0.4762, 0.8473, 0.9774], ["O", 0.1677, 0.0088, 0.8836], ["O", 0.0438, 0.2829, 0.5294], ["O", 0.3746, 0.0691, 0.7113], ["O", 0.3205, 0.1718, 0.9374], ["Mg", 0.771, 0.7471, 0.6921], ["O", 0.5667, 0.7805, 0.1077], ["N", 0.6981, 0.7208, 0.364], ["O", 0.3384, 0.1066, 0.2662], ["Mg", 0.5104, 0.55, 0.5885], ["Al", 0.4104, 0.3707, 0.4653], ["O", 0.119, 0.0458, 0.1114], ["Mg", 0.1754, 0.6366, 0.1001], ["O", 0.0096, 0.8767, 0.7353], ["Mg", 0.7566, 0.4316, 0.0187], ["O", 0.0203, 0.6119, 0.745], ["N", 0.5141, 0.973, 0.2831], ["Al", 0.6472, 0.9004, 0.8646], ["Al", 0.1976, 0.4482, 0.2272], ["O", 0.9254, 0.5259, 0.5045], ["O", 0.0562, 0.0603, 0.5636], ["Mg", 0.5492, 0.7699, 0.4551], ["Al", 0.2186, 0.5389, 0.4326], ["O", 0.4767, 0.3066, 0.3419], ["O", 0.683, 0.3909, 0.7294], ["O", 0.1428, 0.1463, 0.3491], ["Al", 0.7482, 0.8472, 0.4376], ["Mg", 0.5137, 0.1099, 0.7745], ["Al", 0.0112, 0.7484, 0.8168], ["O", 0.8389, 0.8059, 0.1287], ["Al", 0.7951, 0.1701, 0.4953], ["Mg", 0.4448, 0.4342, 0.8524], ["Al", 0.6599, 0.2678, 0.8032], ["O", 0.5466, 0.3833, 0.5312], ["Al", 0.4467, 0.2404, 0.9774], ["O", 0.1213, 0.7653, 0.9115], ["N", 0.2972, 0.2722, 0.4818], ["O", 0.3915, 0.9501, 0.0787], ["Al", 0.6599, 0.5356, 0.7608], ["N", 0.7076, 0.5677, 0.1354], ["O", 0.359, 0.8189, 0.8652], ["Mg", 0.7932, 0.0766, 0.8514], ["O", 0.8495, 0.7988, 0.5409], ["O", 0.1695, 0.683, 0.4776], ["Al", 0.7001, 0.002, 0.6297], ["Al", 0.8533, 0.8597, 0.9876], ["O", 0.5985, 0.7583, 0.8714], ["Mg", 0.9686, 0.0953, 0.0746], ["Al", 0.916, 0.2816, 0.8894], ["O", 0.2841, 0.326, 0.2262], ["N", 0.7678, 0.2423, 0.9148], ["O", 0.1248, 0.7864, 0.1627], ["Mg", 0.7993, 0.6318, 0.4783], ["O", 0.5107, 0.5558, 0.7644], ["N", 0.6188, 0.9286, 0.5176], ["O", 0.9591, 0.3525, 0.7605], ["O", 0.9893, 0.9491, 0.3004], ["Mg", 0.808, 0.6652, 0.2228], ["Mg", 0.9339, 0.3889, 0.5966], ["Mg", 0.7048, 0.4195, 0.5662], ["O", 0.8769, 0.748, 0.8789], ["O", 0.2637, 0.6602, 0.7315], ["O", 0.754, 0.9547, 0.3256], ["O", 0.2869, 0.618, 0.9766], ["Mg", 0.1869, 0.5182, 0.7436], ["Mg", 0.6681, 0.6658, 0.9975], ["O", 0.9133, 0.4245, 0.9738], ["N", 0.264, 0.5858, 0.2665], ["Mg", 0.977, 0.7974, 0.2279], ["Mg", 0.6878, 0.1819, 0.068], ["Mg", 0.5915, 0.6682, 0.2322], ["Mg", 0.9751, 0.4917, 0.3369], ["O", 0.5153, 0.505, 0.2442], ["O", 0.8241, 0.0406, 0.567], ["Mg", 0.6835, 0.8975, 0.1523], ["Mg", 0.2769, 0.116, 0.5828], ["Mg", 0.4463, 0.3384, 0.1819], ["O", 0.9027, 0.1567, 0.385], ["O", 0.9535, 0.1146, 0.8079], ["O", 0.517, 0.9691, 0.8559], ["Mg", 0.3346, 0.9972, 0.8685], ["O", 0.4519, 0.757, 0.6013], ["Mg", 0.1282, 0.896, 0.0302], ["O", 0.9466, 0.6513, 0.2963], ["Mg", 0.9045, 0.5221, 0.84], ["Mg", 0.8206, 0.2784, 0.2583], ["O", 0.7017, 0.331, 0.1476], ["Al", 0.8711, 0.037, 0.2924], ["Al", 0.0345, 0.9884, 0.8364], ["Mg", 0.3048, 0.6913, 0.5759], ["N", 0.3721, 0.5306, 0.4735], ["O", 0.7303, 0.9042, 0.7392], ["Mg", 0.1744, 0.1456, 0.9971], ["O", 0.1905, 0.2345, 0.6831], ["N", 0.7305, 0.9572, 0.9788], ["Al", 0.2658, 0.2239, 0.3322], ["O", 0.969, 0.9486, 0.9711], ["Al", 0.4478, 0.0646, 0.1618], ["N", 0.1303, 0.466, 0.0901], ["Al", 0.008, 0.383, 0.0827], ["O", 0.3528, 0.9936, 0.4984], ["N", 0.5082, 0.2682, 0.8348], ["N", 0.6683, 0.1628, 0.4168], ["O", 0.2849, 0.4125, 0.8215], ["O", 0.6689, 0.1226, 0.7245], ["O", 0.4576, 0.7179, 0.3259], ["Mg", 0.9533, 0.9353, 0.5869]]}, "run_times": ["r²SCAN and HSE06 on the channel's crystal in our DFT code (8 atoms): 8 s on 16 vCPUs (Intel Xeon).", "melt, quench and vibrations of the glass with PET-MAD, 6 runs (136 atoms): 2,741 to 2,899 s each on 4 vCPUs (AMD EPYC).", "r²SCAN relaxation of the glass in our DFT code, 6 runs (136 atoms): 230 to 442 s each on 16 vCPUs (Intel Xeon).", "levels of the glass in our DFT code, once with HSE06 and twice with dielectric-dependent PBE0, 6 runs (136 atoms): 457 to 921 s each on 16 vCPUs (Intel Xeon).", "melt and quench of the insulator on the channel with PET-MAD, 10 runs (304 atoms): 1,150 to 2,002 s each on 16 vCPUs (AMD EPYC).", "r²SCAN relaxation of the stack in our DFT code, 10 runs (400 atoms): 253 to 696 s each on 16 vCPUs (Intel Xeon)."]}